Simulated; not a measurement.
{"formula": "RbLi6NpO6", "space_group": "R-3m", "property": "magnetic ground state among collinear orders", "method": {"name": "r²SCAN", "program": "dft", "known_error": "On compounds of Ce, Yb and the actinides in our tests, it told rightly whether a magnet has a net moment or is an antiferromagnet in 29 of 41, and gave moments to 30 of 43 that have no magnetic order."}, "notes": ["The moments are spins alone, and a site's is that within a sphere whose radius is about 0.4 of its atom's shortest bond.", "The values with spin–orbit coupling rest on a further run, with no atom moved and the spins started along c. All the others leave it out. A small change in an actinide's spin doesn't show that the coupling matters little.", "A partly filled 5f shell has several states in r²SCAN, and a calculation can end in one that is up to 0.1 eV per atom above the lowest, with another gap and another ranking of the magnetic orders.", "The moments on neptunium are the spins alone, without the orbital moment, which opposes the spin and is usually as large or larger. The real moments on neptunium, and their order, may be quite different, or they may vanish.", "r²SCAN puts the filled 5f levels of neptunium too high and the empty ones too low, so the real gap may be much wider than r²SCAN's, as it was by 1.5 to 2 eV in our tests of three dioxides.", "With spin–orbit coupling a gap in r²SCAN is usually too narrow, so it needn't be nearer the real one than the gap without."], "caution": "Some of these results are doubtful; see the notes after them.", "values": {"magnetic_order": "ferromagnetic", "kind_of_order_is_decided_in_this_method": false, "net_moment_μB_per_formula_unit": 2.0, "magnetisation_T": 0.15, "site_moments_μB": {"Np": 1.85, "O": -0.03}, "with_spin_orbit": {"sizes_of_spin_moments_μB": {"Np": 1.71}, "net_spin_moment_μB_per_formula_unit": 1.88}, "without_it_on_the_same_k_points": {"sizes_of_spin_moments_μB": {"Np": 1.85}, "net_spin_moment_μB_per_formula_unit": 2.0}, "list_of_orders_from_another_structure_or_filling": [{"order": "parallel spins", "energy_meV_per_magnetic_atom": 0}, {"order": "spins opposed in all of the Np–Np pairs at 5.50 Å", "energy_meV_per_magnetic_atom": 0.1}, {"order": "spins opposed in 1/3 of the Np–Np pairs at 5.50 Å", "energy_meV_per_magnetic_atom": 0.1}, {"order": "spins opposed in 2/3 of the Np–Np pairs at 5.50 Å", "energy_meV_per_magnetic_atom": 0.6}]}, "structure": {"cell": {"a": 8.512, "c": 7.394}, "sites": [["Rb", "3a", 0, 0, 0], ["Li", "18g", 0.3475, 0, 0.5], ["Np", "3b", 0, 0, 0.5], ["O", "18h", 0.1258, 0.8742, 0.6509]], "relaxed_in": "r²SCAN", "starting_structure": "a guess, made by putting other elements into another crystal's structure, and relaxing or resizing it with learned potentials"}, "ground_state": {"method": "r²SCAN", "program": "dft", "energy_above_hull_meV_per_atom": 0}, "notes_on_the_results": {"notes": ["By their coarse meshes of k-points, the list's energies can be several meV off.", "The runs in the list of orders had another structure, spin state or filling of the orbitals than the ground state, so their energies don't measure the coupling of its spins.", "The lowest orders that were compared lie within 1 meV per magnetic atom of each other, so in this method the crystal would order only below about 10 K, if at all, unless other pairs of spins couple more strongly.", "The magnetic order is undecided, since the lowest states are too close to rank with confidence. One of them has opposed spins and no net moment, and the values are for another.", "This is the lowest state found from 12 collinear starts. The list's distances and energies, per Np, are from rougher runs with fewer k-points, on one structure close to the final one. With the two compared states relaxed and with the full k-points, the best other state lies 0.1 meV per Np higher. In the rougher runs, an opposed order at +0.1 meV per Np has a gap in r²SCAN that is 0.10 eV wider than parallel spins'.", "Parallel spins gain 330 meV per Np on leaving the crystal's symmetry, under which the electrons share a degenerate level's orbitals equally. That comes from filling some of those orbitals rather than others, together with the distortion, and mostly from the filling if the atoms hardly move.", "Spin–orbit coupling, which the search of orders leaves out, splits an f shell's levels by itself, so the real crystal may gain nothing by distorting.", "A distortion to a lower symmetry strains the crystal by up to 0.4% and shifts atoms by up to 0.01 Å, which is averaged out in the structure that is given."]}}